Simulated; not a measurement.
{"formula": "NaGa(NH2)4", "space_group": "P2_1/c", "property": "dielectric response", "method": {"name": "r²SCAN perturbation theory for the field, and r²SCAN+rVV10 finite displacements for the vibrations, at 0 K", "program": "dft", "known_error": "In our tests against measurements, in r²SCAN, electronic permittivities of main-group and closed-shell compounds were typically 4% too high (65 crystals), but no tested crystal was molecular or hydrogen-bonded."}, "notes": ["Harmonic stretches of bonds to H lie several per cent above the real ones.", "The indices and the reflectance, at normal incidence, hold well below the gap and above the vibrations, and the polarisability is by Clausius and Mossotti's relation. A single permittivity is a mean over directions, and the single index and the reflectance follow from the mean electronic permittivity. The principal indices are listed lowest first, and the birefringence is their spread.", "Tensors have x along a and y in the plane of a and b, and a Born tensor is that of the atom at its site's listed position, with a row for each direction of the field. An element's sites are numbered in the structure's order.", "The listed frequencies are harmonic, at Γ and transverse, with each degenerate set given once, and a negative one is imaginary. Stability away from Γ wasn't calculated.", "The remaining notes are on the crystal's structure and ground state.", "The gap in r²SCAN+rVV10 is typically 20 to 30% too narrow, by our tests."], "caution": "Some of these results are doubtful; see the notes after them.", "structure": {"cell": {"a": 7.211, "b": 5.69, "c": 13.078, "beta": 94.91}, "sites": [["Na", "4e", 0.1888, 0.3241, 0.1725], ["Ga", "4e", 0.2776, 0.6597, 0.3568], ["N", "4e", 0.0834, 0.7581, 0.4402], ["N", "4e", 0.2294, 0.7456, 0.2154], ["N", "4e", 0.2508, 0.177, 0.8555], ["N", "4e", 0.5266, 0.7521, 0.403], ["H", "4e", 0.1117, 0.5757, 0.9657], ["H", "4e", 0.0967, 0.6602, 0.5056], ["H", "4e", 0.191, 0.2366, 0.918], ["H", "4e", 0.0984, 0.6931, 0.6962], ["H", "4e", 0.3181, 0.8692, 0.1918], ["H", "4e", 0.3718, 0.2681, 0.8535], ["H", "4e", 0.53, 0.5729, 0.92], ["H", "4e", 0.4361, 0.1734, 0.0283]], "relaxed_in": "r²SCAN+rVV10", "starting_structure": "a calculated one from the Materials Project"}, "values": {"static_permittivity": null, "electronic_permittivity": 2.55, "ionic_permittivity": null, "refractive_index": 1.6, "principal_refractive_indices": [1.58, 1.603, 1.612], "birefringence": 0.032, "reflectance_below_the_gap": 0.053, "electronic_polarisability_Å3_per_formula_unit": 10.9, "static_permittivity_tensor": null, "electronic_permittivity_tensor": [[2.6, 0, 0], [0, 2.5, 0], [0, 0, 2.57]], "born_charges_e": [{"site": "Na", "mean": 1.01, "tensor": [[1.02, 0.01, -0.02], [0, 1.02, 0.06], [0.03, 0.03, 1.0]]}, {"site": "Ga", "mean": 2.25, "tensor": [[2.2, 0.06, -0.08], [0.03, 2.29, -0.14], [-0.03, -0.12, 2.26]]}, {"site": "N1", "mean": -1.2, "tensor": [[-1.56, 0.12, 0.31], [0.2, -0.98, -0.05], [0.34, -0.04, -1.07]]}, {"site": "N2", "mean": -1.14, "tensor": [[-0.92, 0, 0], [0.03, -0.97, -0.03], [-0.04, -0.04, -1.52]]}, {"site": "N3", "mean": -1.16, "tensor": [[-0.99, 0.11, -0.1], [0.18, -1.44, 0.12], [-0.17, 0.14, -1.04]]}, {"site": "N4", "mean": -1.17, "tensor": [[-1.59, -0.08, -0.09], [-0.12, -0.93, 0.03], [-0.08, 0, -1.0]]}, {"site": "H1", "mean": 0.19, "tensor": [[0.3, 0.12, -0.04], [0.11, 0.1, 0.14], [-0.05, 0.07, 0.18]]}, {"site": "H2", "mean": 0.17, "tensor": [[0.29, 0.07, 0.01], [0.05, 0.17, 0.09], [-0.02, 0.06, 0.04]]}, {"site": "H3", "mean": 0.2, "tensor": [[0.31, -0.01, 0.06], [-0.02, 0.16, -0.12], [0.08, -0.14, 0.12]]}, {"site": "H4", "mean": 0.19, "tensor": [[0.22, -0.12, 0], [-0.06, 0.14, -0.09], [0.04, -0.12, 0.2]]}, {"site": "H5", "mean": 0.17, "tensor": [[0.18, -0.06, -0.03], [-0.04, 0.12, 0.11], [-0.05, 0.09, 0.22]]}, {"site": "H6", "mean": 0.15, "tensor": [[0.04, -0.13, -0.03], [-0.13, 0.14, -0.07], [-0.02, -0.05, 0.26]]}, {"site": "H7", "mean": 0.15, "tensor": [[0.24, 0, -0.05], [0.02, 0, 0.14], [-0.06, 0.09, 0.21]]}, {"site": "H8", "mean": 0.2, "tensor": [[0.27, 0.04, 0.06], [0.02, 0.18, -0.04], [0.02, 0.01, 0.15]]}], "infrared_active_frequencies_cm-1": [-60, -38, 36, 65, 66, 84, 86, 93, 97, 144, 155, 164, 171, 177, 190, 212, 218, 235, 238, 254, 259, 262, 275, 276, 295, 306, 323, 326, 343, 365, 371, 418, 450, 531, 531, 540, 541, 555, 557, 571, 573, 597, 609, 647, 647, 661, 680, 744, 749, 766, 771, 807, 809, 838, 847, 882, 883, 1528, 1532, 1555, 1557, 1567, 1573, 1581, 1582, 3421, 3421, 3439, 3440, 3449, 3449, 3465, 3465, 3497, 3498, 3519, 3519, 3531, 3532, 3555, 3555], "permittivity_that_each_adds": null, "other_optical_frequencies_cm-1": [33, 34, 51, 63, 66, 67, 77, 88, 97, 104, 107, 117, 155, 181, 182, 190, 192, 197, 212, 226, 239, 247, 263, 267, 280, 298, 306, 311, 327, 340, 361, 371, 372, 389, 404, 447, 533, 533, 550, 552, 559, 570, 572, 579, 611, 631, 656, 666, 742, 743, 745, 748, 782, 801, 811, 841, 864, 867, 886, 886, 1547, 1549, 1558, 1559, 1570, 1578, 1581, 1582, 3420, 3420, 3438, 3440, 3448, 3448, 3465, 3465, 3498, 3498, 3523, 3524, 3531, 3532, 3554, 3555], "highest_polar_longitudinal_frequency_cm-1": 3555}, "ground_state": {"method": "r²SCAN+rVV10", "program": "dft", "energy_above_hull_meV_per_atom": 1, "magnetic_order": "none"}, "notes_on_the_results": {"notes": ["Light that passes straight through the layers has indices of 1.580 and 1.612, which differ by 0.032.", "The static permittivity is too unsure to count as a result. A polar vibration, at 60i cm⁻¹, is too near zero to tell whether the crystal would distort, since for such a vibration a real frequency under 60 cm⁻¹ can't be told from an imaginary one. From the electrons and the real vibrations alone, the static permittivity would be 4.38 along b, and from 3.78 to 4.77 in the plane of a and c, with a mean of 4.31.", "The lowest optical vibration's kinetic energy is 35% Na, 33% N and 30% H, and the highest one's 92% H.", "By site, the lowest vibration's kinetic energy is 35% Na, 15% N1, 11% H1, 11% N3 and 11% H2.", "The structure's symmetry forbids piezoelectricity.", "The remaining notes are on the crystal's structure and ground state.", "The crystal's relaxation moved far from the starting structure."]}, "run_times": {"this_property": ["r²SCAN+rVV10 finite-difference Γ-point phonons with their ground state (56 atoms, 24 k-points): 18 min on 16 vCPUs (Intel Xeon).", "r²SCAN DFPT permittivity and Born charges with their ground state (56 atoms, 24 k-points, further k-points of its own for the field's response): 36 s on 16 vCPUs (Intel Xeon).", "Together these used 5.0 vCPU-hours."]}}